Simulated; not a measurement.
{"formula": "ZnTe", "crystal": "ZnTe", "space_group": "F-43m", "property": "how much a point defect lowers the lattice thermal conductivity", "of": {"defect": "B on Zn's site", "site": "4a (0, 0, 0)", "charge": 1, "unpaired_electrons": 0, "guest's_distance_from_that_site_in_r²SCAN_Å": 0.0, "masses_amu": {"B": 10.8, "Zn": 65.4}, "1e20_per_cm3_as_percent_of_the_atoms": 0.29}, "series": ["Defects on Zn's site in ZnTe, at a charge of +1, as scatterers of heat", "B on Zn's site in ZnTe, at each charge, as a scatterer of heat", "B on Zn's site in different crystals, at a charge of +1, as a scatterer of heat"], "method": {"programs": "VASP 6.6.1 for the forces, phono3py 4.13 for three-phonon scattering and the Boltzmann equation, FourPhonon 1.3 for four-phonon scattering, and our own scripts for the sum over the three lowest branches, isotope scattering (by Tamura's formula), relaxations, force constants and T-matrix", "steps": ["The defect's spin and starting structure were taken from a separate search of ours in VASP, among several structures. By that search's energies in r²SCAN+rVV10, set against HSE06's band edges, this is its stable charge for Fermi levels from 0 to 1.7 eV above the valence-band top, in a gap of 2.32 eV.", "It was relaxed in r²SCAN in supercells of 64 and 216 sites, and from r²SCAN's structure in HSE06 and in PBEsol in 64, each at that method's own lattice constants, in a uniform background charge. Since one k-point can distort a defect in the small supercell, r²SCAN relaxed it there with 4 symmetric ones, and the force that one alone then leaves was taken out of the other two methods' relaxations. Its distances and stretching constants are given for the large supercell in r²SCAN, and for the small one in the other two.", "In each of those, force constants were calculated for the guest and its first neighbours, and for any far-moved or spin-bearing atoms and their neighbours, by moves of ±0.02 Å, with symmetry used for equivalent atoms. In r²SCAN's small supercell that was done for the nearest 17 atoms, out to about the second neighbours, and every method takes the outer ones' part from there. HSE06 and PBEsol take the change from the small supercell to the large one from r²SCAN. Further out, to about 12 Å, the change in the force constants comes from the defect's strain and the pure crystal's third-order constants.", "Each phonon's rate of scattering is the T-matrix's, which holds to all orders for one defect in an endless crystal (after Mingo and others, 2010). It's averaged over the defect's orientations, multiplied by the concentration, and added to the phonon's other rates. A rate that is given for a frequency is a weighted mean over the phonons within about 12% of it, each scaled to it as the fourth power (or within about 20% and as the square, for the pure crystal's). So near a sharp resonance it can be far from the rate at that very frequency. Mass and bonds interfere, so their separate parts don't add up to the whole. A resonance here is a frequency at which one scattering channel's phase shift rises through an odd multiple of π/2, where that channel scatters as strongly as it can. It may be sharp or very broad, and is counted only if the shift goes on by at least 0.1π before it falls back. The shifts are found with the crystal's spectrum smoothed over about 0.2% of its highest frequency, so a resonance that needs a sharper feature of that spectrum, such as a flat band's edge, isn't counted. In 200 tests on coarser grids of frequencies and wavevectors, 96% gave the same result within 3%. In the others the lowest resonance moved by up to 60%, or was found on only one grid.", "The pure crystal was relaxed in each method, at 0 K and with no thermal expansion. HSE06's was relaxed in r²SCAN with the hybrid's change in the forces and stress added, as found in a supercell of 64 atoms.", "Its harmonic force constants come from moving each atom by ±0.02 Å, in r²SCAN in a supercell of 216 atoms. HSE06's and PBEsol's are those, plus the method's own difference from r²SCAN in 64 atoms. Each supercell has one k-point, away from Γ, and a cutoff of 420 eV. The dipoles' long-range part has VASP's Born charges in PBEsol, and the electronic permittivity in r²SCAN from our DFT code. It's multiplied by 1.06 in HSE06 and 0.84 in PBEsol, as fitted to their distant force constants.", "Its third- and fourth-order constants were fitted to the forces in small, randomly shaken supercells, in r²SCAN and in PBEsol. HSE06 has no fit of its own. It takes r²SCAN's, with the third order multiplied by 0.99, the ratio of the two methods' cubic forces in one shaken supercell.", "The conductivity is the lattice's alone, with three-phonon, four-phonon and natural isotope scattering, and is a mean over directions unless one is named. Relaxation times were summed over a mesh of 29,791 wavevectors, except in the three lowest branches, which our own script summed over 6,000 distinct ones that crowd towards Γ. There the three- and four-phonon rates are interpolated, with the three-phonon ones near Γ calculated on meshes two and four times as fine. For longer waves than were calculated, both are taken to fall as the square of the frequency. What the full solution of the Boltzmann equation adds to the relaxation times' result was taken from a mesh of 9,261 wavevectors, and the tunnelling between branches was added."], "known_error": "This method missed our pass mark against measurements at 300 K. For 11 impurities that give few free carriers, r²SCAN's added thermal resistivity is typically off by a factor of 1.6, either way, where the mark was 1.5. The worst three are off by 2.5 to 3, and the conductivity itself typically by 22%. Of 21 pairs of their samples that differ clearly, 15 are in the right order. A twelfth impurity gave no result. It's much worse for dopants that give free carriers. For five in Si, 3C-SiC and GaN, the measured added resistivity is typically four times r²SCAN's, and can be far more, probably because the carriers' own scattering is left out. So these values aren't those of a crystal with that many free carriers. The change in the force constants is cut off beyond the nearest atoms, in every method alike. Against r²SCAN's own forces for a frozen sound wave, on ten dopants, that put the bonds' part of the scattering off by about 10% in the middle of the acoustic band, and by a typical factor of 1.5 (2.7 at worst) at the lowest frequencies tested, either way. Against published calculations of 12 defects, r²SCAN's added resistivity is within 40% for nine. For three shallow dopants it's about two to four times smaller than theirs, which we haven't explained."}, "results": {"r²SCAN": {"mean_conductivity_at_300_K_without_free_carriers_W_per_m_K": {"pure": 18.3, "1e17 per cm³": 18.2, "1e18 per cm³": 18.2, "1e19 per cm³": 17.6, "1e20 per cm³": 14.3, "1e21 per cm³": 7.19}, "defects_per_cm3_that_lower_it_by": {"a tenth": 3.5e+19, "half": 5.4e+20}, "with_1e20_defects_per_cm3": {"fall_at_300_K_percent": 22, "added_thermal_resistivity_at_300_K_m_K_per_kW": 15, "conductivity_at_300_K_with_part_of_the_scattering_W_per_m_K": {"the change of mass alone": 16.8, "the change of the bonds alone": 14.7}, "other_conductivities_W_per_m_K": {"at 200 K": {"pure": 29.7, "with_defects": 21.0}, "at 400 K": {"pure": 12.8, "with_defects": 10.7}, "at 600 K": {"pure": 7.64, "with_defects": 6.83}, "with boundaries that limit free paths to 20 nm, at 300 K": {"pure": 3.06, "with_defects": 2.55}, "with boundaries that limit free paths to 100 nm, at 300 K": {"pure": 6.65, "with_defects": 5.14}, "with boundaries that limit free paths to 1000 nm, at 300 K": {"pure": 13.0, "with_defects": 9.99}}, "below_which_half_of_the_heat_is_carried_by_relaxation_times_at_300_K": {"frequency_THz": {"pure": 1.0}, "free_path_nm": {"pure": 380}}, "mean_scattering_rates_of_phonons_at_300_K_per_ns": {"0.5 THz": {"by_the_defects": 0.057, "by_their_mass_alone": 0.016, "by_their_bonds_alone": 0.04, "in_the_pure_crystal": 3.7}, "1 THz": {"by_the_defects": 1.9, "by_their_mass_alone": 0.36, "by_their_bonds_alone": 1.5, "in_the_pure_crystal": 6.8}, "1.5 THz": {"by_the_defects": 22, "by_their_mass_alone": 4.1, "by_their_bonds_alone": 20, "in_the_pure_crystal": 49}, "2 THz": {"by_the_defects": 58, "by_their_mass_alone": 19, "by_their_bonds_alone": 56, "in_the_pure_crystal": 67}}}, "lowest_resonance": {"frequency_THz": 2.5}, "the_guest's_neighbours": [{"to": "4 Te", "distance_Å": 2.35, "stretching_constant_eV_per_Å2": 3.4}], "Zn's_neighbours_in_the_pure_crystal": [{"to": "4 Te", "distance_Å": 2.65, "stretching_constant_eV_per_Å2": 3.4}], "principal_stiffnesses_against_moving_that_atom_alone_eV_per_Å2": {"B": [7.7, 7.7, 7.7], "Zn in the pure crystal": [5.2, 5.2, 5.2]}}, "HSE06": {"mean_conductivity_at_300_K_without_free_carriers_W_per_m_K": {"pure": 17.5, "1e17 per cm³": 17.5, "1e18 per cm³": 17.4, "1e19 per cm³": 16.8, "1e20 per cm³": 13.6, "1e21 per cm³": 6.65}, "defects_per_cm3_that_lower_it_by": {"a tenth": 3.3e+19, "half": 5e+20}, "with_1e20_defects_per_cm3": {"fall_at_300_K_percent": 22, "added_thermal_resistivity_at_300_K_m_K_per_kW": 16, "conductivity_at_300_K_with_part_of_the_scattering_W_per_m_K": {"the change of mass alone": 16.1, "the change of the bonds alone": 13.9}, "other_conductivities_W_per_m_K": {"at 200 K": {"pure": 28.4, "with_defects": 19.8}, "at 400 K": {"pure": 12.2, "with_defects": 10.1}, "at 600 K": {"pure": 7.27, "with_defects": 6.47}, "with boundaries that limit free paths to 20 nm, at 300 K": {"pure": 2.95, "with_defects": 2.45}, "with boundaries that limit free paths to 100 nm, at 300 K": {"pure": 6.41, "with_defects": 4.93}, "with boundaries that limit free paths to 1000 nm, at 300 K": {"pure": 12.5, "with_defects": 9.58}}, "below_which_half_of_the_heat_is_carried_by_relaxation_times_at_300_K": {"frequency_THz": {"pure": 1.0}, "free_path_nm": {"pure": 390}}, "mean_scattering_rates_of_phonons_at_300_K_per_ns": {"0.5 THz": {"by_the_defects": 0.065, "by_their_mass_alone": 0.017, "by_their_bonds_alone": 0.047, "in_the_pure_crystal": 3.7}, "1 THz": {"by_the_defects": 2.1, "by_their_mass_alone": 0.37, "by_their_bonds_alone": 1.7, "in_the_pure_crystal": 6.9}, "1.5 THz": {"by_the_defects": 22, "by_their_mass_alone": 4.1, "by_their_bonds_alone": 21, "in_the_pure_crystal": 51}, "2 THz": {"by_the_defects": 59, "by_their_mass_alone": 20, "by_their_bonds_alone": 58, "in_the_pure_crystal": 69}}}, "lowest_resonance": {"frequency_THz": 2.5}, "the_guest's_neighbours": [{"to": "4 Te", "distance_Å": 2.34, "stretching_constant_eV_per_Å2": 3.9}], "Zn's_neighbours_in_the_pure_crystal": [{"to": "4 Te", "distance_Å": 2.66, "stretching_constant_eV_per_Å2": 3.4}], "principal_stiffnesses_against_moving_that_atom_alone_eV_per_Å2": {"B": [8.6, 8.6, 8.6], "Zn in the pure crystal": [5.2, 5.2, 5.2]}}, "PBEsol": {"mean_conductivity_at_300_K_without_free_carriers_W_per_m_K": {"pure": 21.6, "1e17 per cm³": 21.6, "1e18 per cm³": 21.5, "1e19 per cm³": 20.9, "1e20 per cm³": 16.8, "1e21 per cm³": 7.67}, "defects_per_cm3_that_lower_it_by": {"a tenth": 3.6e+19, "half": 4.5e+20}, "with_1e20_defects_per_cm3": {"fall_at_300_K_percent": 22, "added_thermal_resistivity_at_300_K_m_K_per_kW": 13, "conductivity_at_300_K_with_part_of_the_scattering_W_per_m_K": {"the change of mass alone": 19.9, "the change of the bonds alone": 17.4}, "other_conductivities_W_per_m_K": {"at 200 K": {"pure": 36.4, "with_defects": 24.9}, "at 400 K": {"pure": 14.7, "with_defects": 12.3}, "at 600 K": {"pure": 8.43, "with_defects": 7.58}, "with boundaries that limit free paths to 20 nm, at 300 K": {"pure": 2.9, "with_defects": 2.46}, "with boundaries that limit free paths to 100 nm, at 300 K": {"pure": 6.35, "with_defects": 5.06}, "with boundaries that limit free paths to 1000 nm, at 300 K": {"pure": 13.5, "with_defects": 10.6}}, "below_which_half_of_the_heat_is_carried_by_relaxation_times_at_300_K": {"frequency_THz": {"pure": 0.91}, "free_path_nm": {"pure": 560}}, "mean_scattering_rates_of_phonons_at_300_K_per_ns": {"0.5 THz": {"by_the_defects": 0.069, "by_their_mass_alone": 0.018, "by_their_bonds_alone": 0.05, "in_the_pure_crystal": 3.5}, "1 THz": {"by_the_defects": 2.5, "by_their_mass_alone": 0.43, "by_their_bonds_alone": 2.1, "in_the_pure_crystal": 6.1}, "1.5 THz": {"by_the_defects": 25, "by_their_mass_alone": 5.3, "by_their_bonds_alone": 24, "in_the_pure_crystal": 62}, "2 THz": {"by_the_defects": 60, "by_their_mass_alone": 18, "by_their_bonds_alone": 56, "in_the_pure_crystal": 83}}}, "lowest_resonance": {"frequency_THz": 2.5}, "the_guest's_neighbours": [{"to": "4 Te", "distance_Å": 2.34, "stretching_constant_eV_per_Å2": 3.8}], "Zn's_neighbours_in_the_pure_crystal": [{"to": "4 Te", "distance_Å": 2.63, "stretching_constant_eV_per_Å2": 3.7}], "principal_stiffnesses_against_moving_that_atom_alone_eV_per_Å2": {"B": [8.1, 8.1, 8.1], "Zn in the pure crystal": [5.5, 5.5, 5.5]}}}, "agreement": "At 300 K, 1e20 of these defects per cm³ lower the mean conductivity by 22% in r²SCAN, 22% in HSE06 and 22% in PBEsol. So the methods roughly agree on the added resistivity, whose largest value is 1.24 times the smallest. Beside that of the Zn that it replaces, the guest's mean stiffness is 47% higher in r²SCAN, 65% higher in HSE06 and 48% higher in PBEsol. In every method the change of the bonds alone scatters more than that of mass. The lowest resonance is at 2.5 THz in r²SCAN, 2.5 THz in HSE06 and 2.5 THz in PBEsol.", "structure": {"host": {"cell_in_Å": {"r²SCAN": {"a": 6.114}, "HSE06": {"a": 6.138}, "PBEsol": {"a": 6.071}}, "sites_in_r²SCAN": [["Zn", "4a", 0.0, 0.0, 0.0], ["Te", "4c", 0.25, 0.25, 0.25]], "starting_structure": "a measured one from the Crystallography Open Database"}, "the_guest's_place_in_r²SCAN_as_fractions_of_the_cell": [0.0, 0.0, 0.0], "nearby_atoms_in_r²SCAN_in_Å_from_the_guest_with_x_along_a_and_y_in_the_plane_of_a_and_b": [["B", 0.0, 0.0, 0.0], ["Te", 1.36, 1.36, 1.36], ["Te", -1.36, -1.36, 1.36], ["Te", -1.36, 1.36, -1.36], ["Te", 1.36, -1.36, -1.36], ["Zn", 3.01, 3.01, -0.04], ["Zn", -3.01, -3.02, -0.04], ["Zn", 0.04, 3.01, -3.01], ["Zn", 0.04, -3.02, 3.02], ["Zn", 3.01, -3.02, 0.05], ["Zn", -0.05, -3.02, -3.01], ["Zn", 3.01, 0.04, -3.01], ["Zn", -3.02, 3.01, 0.05], ["Zn", -0.05, 3.01, 3.02], ["Zn", -3.02, -0.05, -3.01], ["Zn", 3.02, -0.05, 3.02], ["Zn", -3.02, 0.04, 3.02]]}, "notes": {"on all the methods": ["These values are for this defect alone, spread at random, with no clusters or precipitates. The higher concentrations may be far more than the crystal can dissolve.", "A charged defect comes with free carriers or with other defects that balance its charge, and their own scattering is left out, as is any heat that carriers conduct. For a shallow dopant, the free carriers can scatter more than the dopant does.", "The charge's pull on the ions is included only within the supercell. In 16 tests in r²SCAN, carrying it on to 11 Å by Coulomb's law typically raised the added resistivity by about 10% (from −4 to +21%), so it's probably a little low here, unless other charges screen that pull. The rates at the lowest frequencies typically rose by half, and at most nearly threefold, while some others fell. In 56 more tests it moved the lowest resonance by over 10% in about a tenth, and at most by a factor of two.", "Spin–orbit coupling is left out.", "In r²SCAN, the added resistivity at 1e20 per cm³ changes by 0.78% without the finest mesh of wavevectors, by relaxation times, and by 5.7% if the second neighbours' own force constants come from the strain alone.", "The pure crystal's own force constants and scattering rates were calculated once beforehand, in 942 core-hours, which the runs below leave out.", "VASP prints its BRMIX warning once in a charged cell's first, rough run, since that starts from neutral atoms' density. That one is harmless."]}, "run_times": ["r²SCAN relaxation in VASP, 4 runs (64 to 216 atoms): 400 to 6,729 s each on 32 vCPUs (AMD EPYC).", "r²SCAN relaxation in VASP (64 atoms): 370 s on 16 vCPUs (Intel Xeon).", "r²SCAN force constants in VASP, 2 runs (64 atoms): 1,505 to 2,124 s each on 16 vCPUs (AMD EPYC).", "the change in the force constants, and the supercell's stability, 8 runs: 2 to 3 s each on 4 vCPUs (AMD EPYC).", "r²SCAN force constants in VASP, 2 runs (216 atoms): 7,988 to 12,442 s each on 32 vCPUs (AMD EPYC, Intel Xeon).", "the T-matrix, and the Boltzmann equation in phono3py, 3 runs: 294 to 556 s each on 16 vCPUs (AMD EPYC, Intel Xeon).", "the scattering's phase shifts, for any resonances, 3 runs: 113 to 128 s each on 16 vCPUs (AMD EPYC).", "HSE06 relaxation in VASP (64 atoms): 1,600 s on 32 vCPUs (AMD EPYC).", "HSE06 force constants in VASP, 2 runs (64 atoms): 2,053 to 2,064 s each on 32 vCPUs (AMD EPYC).", "PBEsol relaxation in VASP (64 atoms): 197 s on 16 vCPUs (AMD EPYC).", "PBEsol force constants in VASP (64 atoms): 722 s on 16 vCPUs (AMD EPYC)."]}